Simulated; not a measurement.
{"formula": "Ag5SeF4", "space_group": "I4/m", "property": "orbital make-up of the electronic states", "method": {"name": "r²SCAN, with Löwdin's projections of the states", "program": "our DFT code", "known_error": "In our tests on 61 crystals, our DFT code and VASP agreed within 0.05 eV on a centre and 1 point on a share nine times in ten, but another choice of orbitals often changes a share by 10 to 60% of itself, and typically moves a centre by 0.1 eV, or by 0.3 for an early metal's d and 0.7 for a metal's p."}, "notes": ["Our DFT code projects the states on free atoms' orbitals, made orthogonal by Löwdin's method, and our own script averages over energy, so counts and shares are approximate.", "A shell's centre is the mean energy of the middle 80% of its filled states, over all its element's atoms, and its marks are the means around their 10% and 90% points. Its count includes its share of the bonds, so a formally empty shell has one too.", "What a shell has below the lowest energy that is counted, as in the 2s bands of N, O and F, is left out, so its count can be short.", "Energies are from the Fermi level, and states are counted down to −12 eV. A shell may have gaps between its marks, so its centre is a mean and needn't be a level. Weight in a distant band can pull a mark far out, and the centre too.", "Densities of states are of both spins, and are converged to about 5%, except beside narrow peaks and in dips. Those at the Fermi level are averaged over about 0.1 eV, so beside a steep edge they take in its tail.", "The rest of the states lies in shells that aren't named, such as most elements' outer s, or in no orbital, as between the atoms. Most metals' empty p shells aren't projected on, so their neighbours' counts and shares take in part of that weight.", "These states are calculated without spin–orbit coupling, which would split Se 4p."], "values": {"filled_shells": {"Ag 4d": {"electrons_per_atom": 9.8, "centre_eV": -2.55, "lower_mark_eV": -4.6, "upper_mark_eV": -1.4}, "Se 4p": {"electrons_per_atom": 4.7, "centre_eV": -3.27, "lower_mark_eV": -5.6, "upper_mark_eV": -0.3}, "F 2p": {"electrons_per_atom": 5.7, "centre_eV": -4.23, "lower_mark_eV": -5.4, "upper_mark_eV": -1.6}}, "states_at_the_fermi_level_per_eV_per_atom": 0.47, "mean_states_per_eV_per_atom_in_ranges_from_the_fermi_level": {"−1.5 to 0 eV": 0.66, "−0.3 to 0 eV": 0.53, "0 to 0.3 eV": 0.32, "0 to 1.5 eV": 0.072}, "shares_at_the_fermi_level_percent": {"Ag 4d": 46, "Se 4p": 32, "F 2p": 14, "the rest": 8}, "states_at_the_fermi_level_per_eV_per_atom_of_its_element": {"Ag 4d": 0.44, "Se 4p": 1.49, "F 2p": 0.17}}, "structure": {"cell": {"a": 7.904, "c": 5.046}, "sites": [["Ag", "2a", 0, 0, 0], ["Ag", "8h", 0.1956, 0.3802, 0], ["Se", "2b", 0, 0, 0.5], ["F", "8h", 0.0849, 0.6784, 0]], "relaxed_in": "r²SCAN", "starting_structure": "a calculated one from the Alexandria database"}, "ground_state": {"method": "r²SCAN", "program": "our DFT code", "energy_above_hull_meV_per_atom": 17, "magnetic_order": "none"}, "notes_on_the_results": {"notes": ["Within 1.5 eV of the Fermi level the density of states, per eV and atom and averaged over about 0.1 eV, is highest (1.47) at −1.40 eV. Unaveraged, it is under 0.002, as in a gap or a very light band, from about +0.38 to +0.93 eV."]}, "run_times": {"this_property": ["Our DFT code, r²SCAN single point with density of states (10 atoms, 8×8×8 k-mesh, 16×16×16 k-mesh for the density of states): 27 s on 16 vCPUs (AMD EPYC)."]}}